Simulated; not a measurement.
{"formula": "BaCu4O4", "space_group": "P4/nbm", "property": "orbital make-up of the electronic states", "method": {"name": "r²SCAN+U (U = 3 eV on Cu), with Löwdin's projections of the states", "program": "our DFT code", "known_error": "In our tests on eleven compounds of Cr to Ni, VASP's U, which acts on other orbitals than our DFT code's, gave the d states 1 to 9 points more of the valence edge, in one made the lowest empty state another band's, and moved the d states' centre up by up to 0.4 eV and the anion's p down by up to 0.6 in the five where those were compared, while another choice of orbitals often changes a share by 10 to 60% of itself."}, "notes": ["Our DFT code projects the states on free atoms' orbitals, made orthogonal by Löwdin's method, and our own script averages over energy, so counts and shares are approximate.", "A shell's centre is the mean energy of the middle 80% of its filled states, over all its element's atoms, and its marks are the means around their 10% and 90% points. Its count includes its share of the bonds, so a formally empty shell has one too.", "What a shell has below the lowest energy that is counted, as in the 2s bands of N, O and F, is left out, so its count can be short.", "Energies are from the Fermi level, and states are counted down to −12 eV, or −17 for Ba 5p. A shell may have gaps between its marks, so its centre is a mean and needn't be a level. Weight in a distant band can pull a mark far out, and the centre too.", "The U lowers the filled states of the shell that it acts on and raises the empty ones, so these figures depend on its size.", "Densities of states are of both spins, and are converged to about 5%, except beside narrow peaks and in dips. Those at the Fermi level are averaged over about 0.1 eV, so beside a steep edge they take in its tail.", "The rest of the states lies in shells that aren't named, such as most elements' outer s, or in no orbital, as between the atoms. Most metals' empty p shells aren't projected on, so their neighbours' counts and shares take in part of that weight.", "The empty d shell of Ba is projected on for the shares, and not for the counts.", "The d shell of Ba is wide enough to take in part of the neighbours' states, so its weight at the Fermi level can be too high.", "These states are calculated without spin–orbit coupling, which would split Ba 5p.", "The remaining notes are on the crystal's structure and ground state.", "r²SCAN+U can choose the wrong magnetic order, or give one to a crystal that really has none."], "caution": "The crystal's structure or ground state is in some doubt; see the notes after the results.", "structure": {"origin_choice": 2, "cell": {"a": 6.321, "c": 6.61}, "sites": [["Ba", "2a", 0.25, 0.25, 0], ["Cu", "4f", 0, 0, 0.5], ["Cu", "4h", 0.75, 0.25, 0.2833], ["O", "8m", 0.0486, 0.9514, 0.2355]], "relaxed_in": "r²SCAN+U (U = 3 eV on Cu)", "starting_structure": "a calculated one from the Materials Project"}, "values": {"filled_shells": {"Ba 5p": {"electrons_per_atom": 5.9, "centre_eV": -10.47, "lower_mark_eV": -10.6, "upper_mark_eV": -9.1}, "Cu 3d": {"electrons_per_atom": 9.5, "centre_eV": -3.34, "lower_mark_eV": -5.0, "upper_mark_eV": -1.4}, "O 2p": {"electrons_per_atom": 5.2, "centre_eV": -2.75, "lower_mark_eV": -5.4, "upper_mark_eV": -0.5}}, "states_at_the_fermi_level_per_eV_per_atom": 0.34, "mean_states_per_eV_per_atom_in_ranges_from_the_fermi_level": {"−1.5 to 0 eV": 0.88, "−0.3 to 0 eV": 0.53, "0 to 0.3 eV": 0.21, "0 to 1.5 eV": 0.15}, "shares_at_the_fermi_level_percent": {"O 2p": 49, "Cu 3d": 38, "Ba 5d": 1, "the rest": 12}, "states_at_the_fermi_level_per_eV_per_atom_of_its_element": {"Ba 5d": 0.03, "Cu 3d": 0.3, "O 2p": 0.38}}, "ground_state": {"method": "r²SCAN+U", "program": "our DFT code", "energy_above_hull_meV_per_atom": 107, "magnetic_order": "ferromagnetic", "kind_of_order_is_decided_in_this_method": false}, "notes_on_the_results": {"notes": ["Within 1.5 eV of the Fermi level the density of states, per eV and atom and averaged over about 0.1 eV, is highest (1.24) at −0.50 eV. Within 1.5 eV of the Fermi level it is lowest (0.000) at the upper end of that range.", "The remaining notes are on the crystal's structure and ground state.", "The magnetic order is undecided, since the lowest states are too close to rank with confidence.", "The electrons with a U may settle in several states, and this is the lowest that a search found in this cell.", "The crystal comes out as a metal with its U, which suits insulators: a U favours moments, and an order of charges or orbitals that would open a gap can be missed."]}, "run_times": {"this_property": ["Our DFT code, r²SCAN+U single point with density of states, 2 runs (18 atoms, 6×6×6 k-mesh, 1,210-point k-mesh for the density of states, spin-polarised): 75 to 86 s each on 16 vCPUs (AMD EPYC).", "Of these, the runs added for the analysis of the shells (methods run: r²SCAN+U) used 23 vCPU-minutes.", "Of these, the runs added for the analysis of the Fermi level (methods run: r²SCAN+U) used 20 vCPU-minutes.", "A calculation may also rest on runs that weren't added for it."]}}